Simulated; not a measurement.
{"formula": "LaAg2Zn3", "space_group": "Cmcm", "property": "orbital make-up of the electronic states", "method": {"name": "r²SCAN, with Löwdin's projections of the states", "program": "our DFT code", "known_error": "In our tests on 61 crystals, our DFT code and VASP agreed within 0.05 eV on a centre and 1 point on a share nine times in ten, but another choice of orbitals often changes a share by 10 to 60% of itself, and typically moves a centre by 0.1 eV, or by 0.3 for an early metal's d and 0.7 for a metal's p."}, "notes": ["Our DFT code projects the states on free atoms' orbitals, made orthogonal by Löwdin's method, and our own script averages over energy, so counts and shares are approximate.", "A shell's centre is the mean energy of the middle 80% of its filled states, over all its element's atoms, and its marks are the means around their 10% and 90% points. Its count includes its share of the bonds, so a formally empty shell has one too.", "In our tests against measurement (in arXiv:1505.05245 and arXiv:2007.11150), r²SCAN put the d states of Zn and Cd 1.6 to 3.2 eV too high.", "Energies are from the Fermi level, and states are counted down to −12 eV, or −17 for La 5d and Zn 3d. A shell may have gaps between its marks, so its centre is a mean and needn't be a level. Weight in a distant band can pull a mark far out, and the centre too.", "Densities of states are of both spins, and are converged to about 5%, except beside narrow peaks and in dips. Those at the Fermi level are averaged over about 0.1 eV, so beside a steep edge they take in its tail.", "The d shell of La is wide enough to take in part of the neighbours' states, so its weight in the filled states and at the Fermi level can be too high.", "The f shell of La is empty in the free atom, so its count is mixed in from other states, and its weight in the filled states and at the Fermi level depends much on the projection."], "caution": "Some of these results are doubtful; see the notes after them.", "structure": {"cell": {"a": 9.914, "b": 8.476, "c": 5.61}, "sites": [["La", "4c", 0, 0.178, 0.25], ["Ag", "8e", 0.2795, 0, 0], ["Zn", "4c", 0, 0.5602, 0.25], ["Zn", "8g", 0.1665, 0.7792, 0.25]], "relaxed_in": "r²SCAN", "starting_structure": "a calculated one from the Alexandria database"}, "values": {"filled_shells": {"La 5d": {"electrons_per_atom": 2.6, "centre_eV": -1.97, "lower_mark_eV": -6.0, "upper_mark_eV": -0.2}, "La 4f": {"electrons_per_atom": 0.2, "centre_eV": -1.31, "lower_mark_eV": -5.3, "upper_mark_eV": -0.1}, "Ag 4d": {"electrons_per_atom": 9.8, "centre_eV": -5.21, "lower_mark_eV": -6.5, "upper_mark_eV": -4.2}, "Zn 3d": {"electrons_per_atom": 10.0, "centre_eV": -7.47, "lower_mark_eV": -8.0, "upper_mark_eV": -6.9}}, "states_at_the_fermi_level_per_eV_per_atom": 0.54, "mean_states_per_eV_per_atom_in_ranges_from_the_fermi_level": {"−1.5 to 0 eV": 0.45, "−0.3 to 0 eV": 0.53, "0 to 0.3 eV": 0.51, "0 to 1.5 eV": 0.48}, "shares_at_the_fermi_level_percent": {"La 5d": 40, "La 4f": 4, "Ag 4d": 3, "Zn 3d": 1, "the rest": 51}, "states_at_the_fermi_level_per_eV_per_atom_of_its_element": {"La 5d": 1.32, "La 4f": 0.15, "Ag 4d": 0.054, "Zn 3d": 0.008}}, "ground_state": {"method": "r²SCAN", "program": "our DFT code", "energy_above_hull_meV_per_atom": 59, "magnetic_order": "none"}, "notes_on_the_results": {"notes": ["Within 1.5 eV of the Fermi level the density of states, per eV and atom and averaged over about 0.1 eV, is highest (0.85) at the upper end of that range. Within 1.5 eV of the Fermi level it is lowest (0.28) at +1.05 eV.", "The rest of the states lies in shells that aren't named, such as most elements' outer s, or in no orbital, as between the atoms. At the Fermi level it is so large that the named shells are a poor description. Most metals' empty p shells aren't projected on, so their neighbours' counts and shares take in part of that weight.", "The remaining notes are on the crystal's structure and ground state.", "The crystal lies 59 meV per atom above another structure of this formula, one from OQMD in space group P6/mmm."]}, "run_times": {"this_property": ["Our DFT code, r²SCAN single point with density of states (12 atoms, 252 k-points, 1,200-point k-mesh for the density of states): 54 s on 16 vCPUs (Intel Xeon)."]}}